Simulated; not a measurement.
{"formula": "CrMnAs", "space_group": "F-43m", "property": "plasma frequency and Fermi velocity", "method": {"name": "r²SCAN", "program": "The DFT code and BoltzTraP2 26.3.1", "known_error": "In our tests on 28 metals, its plasma frequencies missed the measured ones by 13% in the median and were mostly too high, most of all in the magnets Fe and FeSn, at 1.7 and 2.6 times the measured."}, "notes": ["BoltzTraP2 interpolated the bands from 145 irreducible k-points. The sums over the Fermi surface are at 300 K, without spin–orbit coupling. The plasma frequency is Drude's, unscreened. All electrons are taken to have one mean free path λ, which isn't calculated. Correlations that make electrons heavier are left out.", "These are the figures of the magnetic order that is given, and can change much with that order.", "The remaining notes are on the crystal's structure and ground state.", "r²SCAN puts the magnetic metals Cr, Fe and Co too low in energy beside many of their compounds, so one that has been made can seem unstable, most of all where that element is among its competing phases.", "r²SCAN can give a metal moments that are too large, or that the real one lacks, and can choose the wrong order.", "r²SCAN's large moments on Cr or Mn made several metals' volumes over 5% too large in our tests."], "caution": "The crystal's structure or ground state is in some doubt; see the notes after the results.", "values": {"plasma_frequency_eV": 4.41, "rms_fermi_velocity_1e5_m_per_s": 5.45, "resistivity_times_mean_free_path_1e-16_ohm_m2": 14.1, "spin_polarisation_of_current_percent": 75}, "structure": {"cell": {"a": 5.819}, "sites": [["Cr", "4a", 0, 0, 0], ["Mn", "4c", 0.25, 0.25, 0.25], ["As", "4b", 0.5, 0.5, 0.5]], "relaxed_in": "r²SCAN", "starting_structure": "a calculated one from the Open Quantum Materials Database"}, "ground_state": {"method": "r²SCAN", "program": "dft", "energy_above_hull_meV_per_atom": 143, "magnetic_order": "ferrimagnetic"}, "notes_on_the_results": {"notes": ["The mean plasma frequency is 4.13 eV for the majority spin and 1.56 eV for the minority spin, which add in squares. In these sums the two spins have 0.37 and 0.05 states per eV and atom, with root-mean-square velocities of 5.41 and 5.71 × 10⁵ m/s. With one relaxation time, the current's spin polarisation is 75%, in favour of the majority spin.", "The remaining notes are on the crystal's structure and ground state.", "Another structure of this formula, one from the Materials Project in space group P4/nmm, lies 115 meV per atom below the crystal."]}, "run_times": {"this_property": ["r²SCAN single point with band energies, 3 runs (3 atoms, 16×16×16 k-mesh, spin-polarised): from 25 s (bands at 56 k-points) to 39 s (bands at 320 k-points) on 4 vCPUs (Intel Xeon), summing to 90 s.", "BoltzTraP2, band interpolation and Boltzmann transport, 2 runs (3 atoms, 6 bands): 11 s (56 irreducible k-points) and 12 s (145 irreducible k-points) on 4 vCPUs (AMD EPYC).", "Together these used 7.5 vCPU-minutes."]}}